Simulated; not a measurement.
{"formula": "NbSbO5", "space_group": "C2/c", "property": "dielectric response", "method": {"name": "r²SCAN perturbation theory, at 0 K", "program": "dft", "known_error": "In our tests against measurements, in r²SCAN, electronic permittivities under 5, in transition metals' compounds, were typically 10% off (4 crystals), and static ones from 20 to 40 were 16% off (20, mostly measured at room temperature)."}, "notes": ["The indices and the reflectance, at normal incidence, hold well below the gap and above the vibrations, and the polarisability is by Clausius and Mossotti's relation. A single permittivity is a mean over directions, and the single index and the reflectance follow from the mean electronic permittivity. The principal indices are listed lowest first, and the birefringence is their spread.", "Tensors have x along a and y in the plane of a and b, and a Born tensor is that of the atom at its site's listed position, with a row for each direction of the field. An element's sites are numbered in the structure's order.", "The listed frequencies are harmonic, at Γ and transverse, with each degenerate set given once. Stability away from Γ wasn't calculated.", "The values leave out spin–orbit coupling.", "The remaining notes are on the crystal's structure and ground state.", "The gap in r²SCAN is typically 20 to 30% too narrow, by our tests."], "caution": "Some of these results are doubtful; see the notes after them.", "values": {"static_permittivity": 26.6, "electronic_permittivity": 4.84, "ionic_permittivity": 21.8, "refractive_index": 2.2, "principal_refractive_indices": [2.113, 2.16, 2.319], "birefringence": 0.205, "reflectance_below_the_gap": 0.14, "electronic_polarisability_Å3_per_formula_unit": 11.5, "static_permittivity_tensor": [[25.9, 0, -10.0], [0, 16.1, 0], [-10.0, 0, 37.8]], "electronic_permittivity_tensor": [[5.21, 0, 0.35], [0, 4.67, 0], [0.35, 0, 4.63]], "born_charges_e": [{"site": "Nb", "mean": 6.6, "tensor": [[7.35, 0, 0.31], [0, 5.77, 0], [0.5, 0, 6.67]]}, {"site": "Sb", "mean": 6.11, "tensor": [[6.69, -0.34, 0.96], [-0.02, 6.29, 0.66], [0.79, -0.23, 5.35]]}, {"site": "O1", "mean": -2.44, "tensor": [[-1.77, 0, 0.37], [0, -3.08, 0], [0.42, 0, -2.47]]}, {"site": "O2", "mean": -2.51, "tensor": [[-1.56, -0.53, 0.7], [-0.28, -3.19, 0.73], [0.68, 1.07, -2.78]]}, {"site": "O3", "mean": -2.63, "tensor": [[-4.58, -0.11, -1.52], [0.18, -1.31, 0.11], [-1.53, -0.14, -1.99]]}], "infrared_active_frequencies_cm-1": [117, 167, 182, 213, 236, 255, 276, 277, 297, 312, 328, 353, 362, 399, 444, 489, 636, 705, 725, 808, 897], "permittivity_that_each_adds": [9.74, 0.03, 0.04, 1.19, 0.59, 1.27, 1.71, 3.33, 0.04, 0.28, 0.59, 0.0, 0.02, 0.11, 0.01, 0.88, 0.48, 0.23, 1.19, 0.03, 0.03], "other_optical_frequencies_cm-1": [95, 148, 154, 155, 195, 296, 301, 347, 360, 392, 394, 433, 501, 635, 675, 677, 897, 912], "highest_polar_longitudinal_frequency_cm-1": 981}, "structure": {"cell": {"a": 8.438, "b": 6.194, "c": 7.24, "beta": 115.18}, "sites": [["Nb", "4e", 0, 0.4706, 0.25], ["Sb", "4a", 0, 0, 0], ["O", "4e", 0, 0.1238, 0.25], ["O", "8f", 0.0139, 0.3111, 0.9551], ["O", "8f", 0.2472, 0.4673, 0.3657]], "relaxed_in": "r²SCAN", "starting_structure": "a calculated one from the Alexandria database"}, "ground_state": {"method": "r²SCAN", "program": "dft", "energy_above_hull_meV_per_atom": 23, "magnetic_order": "none"}, "notes_on_the_results": {"notes": ["The k-mesh may be coarse for the vibrations. It wasn't refined further, since a small error in their forces would change the static permittivity by under 4%.", "Of the 21.8 that the ions add to the mean permittivity, 9.74 comes from the vibration at 117 cm⁻¹ (kinetic energy 52% Nb, 25% O and 24% Sb) and 3.33 from that at 277 cm⁻¹ (79% O and 17% Sb). The polar vibrations' mean frequency, weighted by what each adds and taken over inverse squares, is 160 cm⁻¹.", "The lowest optical vibration's kinetic energy is 99% O, and the highest one's 100% O.", "The structure's symmetry forbids piezoelectricity.", "The remaining notes are on the crystal's structure and ground state.", "The crystal lies 23 meV per atom above another structure of this formula, one from our own calculations in space group P-1."]}, "run_times": {"this_property": ["r²SCAN DFPT Γ-point phonons, permittivity and Born charges with their ground state (14 atoms, 60 k-points, further k-points of its own for the field's response): 24 s on 16 vCPUs (AMD EPYC)."]}}